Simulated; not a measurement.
{"series": "Loss of Br from TaBrZ4 as a radical, in the gas", "what_changes": "the ligand Z, which stays", "about": "These values are gathered from the members' own records, and the series may have further members that aren't given here. A pair of members is compared in the methods that have both. The methods disagree on it if two put it in opposite orders, each by more than any stated margin, and it's otherwise too close to tell if one is within that margin. Signs are counted likewise. A percentage is null where the mean size is within the margin. Agreement between methods doesn't show that they're right.", "quantities": [{"quantity": "the reaction's enthalpy at 298 K, in kJ/mol", "methods_and_checks": ["Single points, in Gaussian bases, on PBE0-D3(BJ) structures, with shared vibrational and spin–orbit terms. CCSD(T) is in a triple-zeta basis, with MP2's correction to quadruple zeta. A member may never have been made. The check that follows covers only the members that are marked as within it. On 30 measured transition metals' bond enthalpies (nearly all to F, Cl or methyl, and none of them to Zr or Hf), ωB97M-V is off by a mean of 18 kJ/mol (4.8%), and passes the marks that were set beforehand."], "members": [{"member": "TaF4Br (Z = F)", "note": "It's within the check.", "ωB97M-V": 330.2, "PBE0-D3(BJ)": 341.3, "r²SCAN-D4": 354.8, "ωB97M(2)": 347.1, "CCSD(T)": 346.0}, {"member": "TaCl4Br (Z = Cl)", "note": "It's within the check.", "ωB97M-V": 262.2, "PBE0-D3(BJ)": 284.2, "r²SCAN-D4": 295.7, "ωB97M(2)": 286.9, "CCSD(T)": 283.6}, {"member": "TaBr5 (Z = Br)", "note": "It's within the check.", "ωB97M-V": 248.7, "PBE0-D3(BJ)": 274.0, "r²SCAN-D4": 284.0, "ωB97M(2)": 275.5, "CCSD(T)": 271.6}], "agreement": {"margin": 4.0, "all methods": {"on_each_member's_sign": {"agree": 3, "disagree": 0}, "on_each_pair's_order": {"agree": 3, "disagree": 0}}, "PBE0-D3(BJ) against ωB97M-V": {"on_each_member's_sign": {"agree": 3, "disagree": 0}, "on_each_pair's_order": {"agree": 3, "disagree": 0}, "mean_difference": 19.5, "mean_absolute_difference_as_percent_of_the_mean_size": 6.9, "mean_absolute_difference_in_changes_between_members_as_percent_of_their_mean_size": 17.4}, "r²SCAN-D4 against ωB97M-V": {"on_each_member's_sign": {"agree": 3, "disagree": 0}, "on_each_pair's_order": {"agree": 3, "disagree": 0}, "mean_difference": 31.1, "mean_absolute_difference_as_percent_of_the_mean_size": 11.1, "mean_absolute_difference_in_changes_between_members_as_percent_of_their_mean_size": 13.1}, "ωB97M(2) against ωB97M-V": {"on_each_member's_sign": {"agree": 3, "disagree": 0}, "on_each_pair's_order": {"agree": 3, "disagree": 0}, "mean_difference": 22.8, "mean_absolute_difference_as_percent_of_the_mean_size": 8.1, "mean_absolute_difference_in_changes_between_members_as_percent_of_their_mean_size": 12.1}, "CCSD(T) against ωB97M-V": {"on_each_member's_sign": {"agree": 3, "disagree": 0}, "on_each_pair's_order": {"agree": 3, "disagree": 0}, "mean_difference": 20.0, "mean_absolute_difference_as_percent_of_the_mean_size": 7.1, "mean_absolute_difference_in_changes_between_members_as_percent_of_their_mean_size": 8.7}}}, {"quantity": "the length of the bond that breaks, in Å", "methods_and_checks": ["Relaxed in PBE0-D3(BJ), in the DFT code. On 33 measured gas-phase bond lengths, PBE0-D3(BJ) is off by a mean of 0.009 Å (0.5%), and passes the marks that were set beforehand."], "members": [{"member": "TaF4Br (Z = F)", "PBE0-D3(BJ)": 2.411}, {"member": "TaCl4Br (Z = Cl)", "PBE0-D3(BJ)": 2.416}, {"member": "TaBr5 (Z = Br)", "PBE0-D3(BJ)": 2.469}]}]}